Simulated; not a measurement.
{"subject": "Segregation of B in place of Si to the coincidence interface of Si-terminated CoSi2(111) with Ta-terminated WC-type TaN(0001)", "series": ["Guests in place of Si at the coincidence interface of Si-terminated CoSi2(111) with Ta-terminated WC-type TaN(0001), in which the guest changes", "B in place of Si at the interfaces of CoSi2 (fluorite), in which the other material or the faces that meet changes"], "method": "Plane-wave PAW r²SCAN, at a cutoff of 510 eV, with no spin–orbit coupling, zero-point energy or entropy. The periodic cell has 189 sites and one guest for every 0.86 nm² of the interface, 9.9 Å from its images. Its size is fixed, and its second interface, whose atoms are held, is 15.5 Å away across the CoSi2. The learned potential PET-MAD proposed forms at the interface from 78 starts. r²SCAN relaxed 7 of those forms, mostly the likeliest to be lowest. The perfect crystal, in a cell of 96 sites, was searched likewise. Throughout, the perfect crystal included, the guest replaces one Si atom. It may prefer another sort of site, which isn't compared here. A guest beside a vacancy wasn't tried, and a large one may lie lower there. Nor was it tried on the sites of the TaN or inside that, where it may lie lower. Relaxations ran to 0.015 eV/Å, looser than the program's default, on 4 k-points with a Gaussian smearing of 0.25 eV. Each energy is a single point on 24 k-points, at a smearing of 0.15 eV, with a search for lower electronic states, extrapolated to no smearing. In those the program solves a few k-points and interpolates to the rest, which isn't its default, and the search's trials take a coarser mesh. The other cells' meshes are about as dense. The other methods are such single points on r²SCAN's lowest structures, scaled to their own volume of CoSi2: PBEsol (480 eV, lengths × 0.9993) and RPBE (480 eV, lengths × 1.0144). Neighbours are an element's atoms up to 1.25 times as far as its nearest. A segregation energy is a form's energy less that of the guest's lowest form in the perfect crystal, so a negative one means that the interface binds it. Whether the guest would dissolve or precipitate isn't tested.", "known_errors": "In our tests on 6 cases at interfaces, twice the area moved the lowest segregation energy by 0.04 eV on average (8% of the mean size, and at most 0.11 eV), and the change in the work of separation by 0.07 eV on average (8% of the mean size, and at most 0.18 eV). Harder searches on other potentials found a form over 0.05 eV lower, in the bulk or at the interface, in none of 20 random cases, and on the faces in 4 of 20. None of those tests had a compound wire or SiO2. ", "lab_check": "Too few measurements could be compared to pass or fail our segregation energies at interfaces. Against the only one, a loosely measured enthalpy at Al's interface with Al₂O₃, r²SCAN bound the guest too weakly, by 57% of the measured size.", "clean_interface": {"method": "r²SCAN", "surface_cells_of_wire_and_partner": [7, 12], "angle_between_their_shortest_lattice_vectors_deg": 10.9, "wire_strain_percent": 0, "partner_principal_strains_percent": [-2.2, -2.2], "wire_thickness_A": 15.5, "partner_thickness_A": 11.0, "wire_atoms_in_a_full_layer": 21, "wire_atoms_added_at_the_interface": 0, "wires_outer_layers": [{"atoms": 21, "spacing_from_the_partners_first_layer_A": 2.78}], "pairs_across_the_interface": {"Co-N": {"shortest_A": 3.96}, "Co-Ta": {"shortest_A": 2.75, "within_3.55_A": {"pairs_per_nm2": 21.0, "mean_A": 3.06}}, "Si-N": {"shortest_A": 3.57}, "Si-Ta": {"shortest_A": 2.42, "within_3.37_A": {"pairs_per_nm2": 25.7, "mean_A": 2.79}}}, "a_layer_of_the_wire": "It has 3 planes, over which its values are means. The outermost plane is 2.15 Å from the partner's first layer.", "work_of_separation_J_m2": 3.88, "work_of_parting_one_layer_within_the_wire_J_m2": 2.96, "found_by": "learned potentials' searches over translations and the number of the wire's formula units, with the lowest forms relaxed in r²SCAN. The orientation and termination were chosen, and the interface was kept sharp."}, "in_the_perfect_crystal": [{"form": "in place of Si", "r²SCAN": {"site_without_the_guest": {"neighbours": "4 Co at a mean 2.30 Å and 6 Si at a mean 2.66 Å", "Voronoi_volume_A3": 13.5}, "guest_off_that_site_A": 0.49, "guest_to_neighbours_A": {"Co": [1.98, 2.11, 2.11, 2.12], "Si": [2.33, 2.33, 2.33]}, "guest_Voronoi_volume_A3": 10.9, "largest_move_of_the_host_A": 0.44, "guest_Bader_charge_e": -0.28}}], "at_the_interface": [{"form": "in place of Si, 1.2 Å from the plane", "such_places_per_nm2": 1.17, "r²SCAN": {"site_without_the_guest": {"neighbours": "3 Co at a mean 2.23 Å, 3 Si at a mean 2.53 Å and 1 Ta at a mean 2.42 Å", "Voronoi_volume_A3": 13.6}, "guest_off_that_site_A": 0.43, "guest_to_neighbours_A": {"Co": [2.03, 2.03, 2.03], "Si": [2.32, 2.33, 2.35], "Ta": [2.35]}, "guest_Voronoi_volume_A3": 11.0, "largest_move_of_the_host_A": 0.56, "guest_Bader_charge_e": -0.5, "segregation_energy_eV": -1.76}}, {"form": "in place of Si, 1.1 Å from the plane (the tightest site)", "such_places_per_nm2": 1.17, "r²SCAN": {"site_without_the_guest": {"neighbours": "3 Co at a mean 2.20 Å, 3 Si at a mean 2.57 Å and 3 Ta at a mean 2.72 Å", "Voronoi_volume_A3": 12.6}, "guest_to_neighbours_A": {"Co": [2.0, 2.09, 2.18], "Ta": [2.38, 2.61, 2.62], "Si": [2.39, 2.52, 2.82]}, "guest_Voronoi_volume_A3": 11.0, "largest_move_of_the_host_A": 0.26, "guest_Bader_charge_e": -0.67, "segregation_energy_eV": -1.4}}, {"form": "in place of Si, 1.0 Å from the plane", "such_places_per_nm2": 1.17, "r²SCAN": {"site_without_the_guest": {"neighbours": "3 Co at a mean 2.23 Å, 3 Si at a mean 2.59 Å and 3 Ta at a mean 2.76 Å", "Voronoi_volume_A3": 13.0}, "guest_to_neighbours_A": {"Co": [2.0, 2.13, 2.33], "Si": [2.28, 2.48], "Ta": [2.31, 2.58, 2.77]}, "guest_Voronoi_volume_A3": 11.2, "largest_move_of_the_host_A": 0.34, "guest_Bader_charge_e": -0.72, "segregation_energy_eV": -1.33}}, {"form": "in place of Si, 1.1 Å from the plane", "such_places_per_nm2": 1.17, "r²SCAN": {"site_without_the_guest": {"neighbours": "3 Co at a mean 2.21 Å, 3 Si at a mean 2.57 Å and 3 Ta at a mean 2.73 Å", "Voronoi_volume_A3": 12.9}, "guest_off_that_site_A": 0.39, "guest_to_neighbours_A": {"Co": [2.02, 2.03, 2.04], "Si": [2.38, 2.72, 2.81], "Ta": [2.44, 2.52, 2.53]}, "guest_Voronoi_volume_A3": 10.6, "largest_move_of_the_host_A": 0.64, "guest_Bader_charge_e": -0.68, "segregation_energy_eV": -1.32}}, {"form": "in place of Si, 2.6 Å from the plane", "such_places_per_nm2": 1.17, "r²SCAN": {"site_without_the_guest": {"neighbours": "4 Co at a mean 2.32 Å and 6 Si at a mean 2.59 Å", "Voronoi_volume_A3": 12.9}, "guest_off_that_site_A": 0.52, "guest_to_neighbours_A": {"Co": [2.06, 2.1, 2.13, 2.16], "Si": [2.15, 2.17, 2.22]}, "guest_Voronoi_volume_A3": 10.2, "largest_move_of_the_host_A": 0.59, "guest_Bader_charge_e": -0.58, "segregation_energy_eV": -1.13}}, {"form": "in place of Si, 0.8 Å from the plane", "such_places_per_nm2": 1.17, "r²SCAN": {"site_without_the_guest": {"neighbours": "3 Co at a mean 2.28 Å, 3 Ta at a mean 2.74 Å and 3 Si at a mean 2.61 Å", "Voronoi_volume_A3": 13.8}, "guest_off_that_site_A": 0.98, "guest_to_neighbours_A": {"Co": [1.95, 2.08, 2.13], "Si": [2.28, 2.7], "Ta": [2.31, 2.56, 2.61]}, "guest_Voronoi_volume_A3": 10.7, "largest_move_of_the_host_A": 1.27, "guest_Bader_charge_e": -0.74, "segregation_energy_eV": -1.01}}, {"form": "in place of Si, 1.0 Å from the plane (the roomiest site)", "such_places_per_nm2": 1.17, "r²SCAN": {"site_without_the_guest": {"neighbours": "3 Co at a mean 2.28 Å, 3 Si at a mean 2.64 Å and 3 Ta at a mean 2.70 Å", "Voronoi_volume_A3": 14.0}, "guest_off_that_site_A": 0.53, "guest_to_neighbours_A": {"Co": [1.99, 2.05, 2.1], "Ta": [2.37, 2.38, 2.43], "Si": [2.39]}, "guest_Voronoi_volume_A3": 10.7, "largest_move_of_the_host_A": 0.94, "guest_Bader_charge_e": -0.77, "segregation_energy_eV": -0.94}}], "lowest_form": {"segregation_energy_eV": {"r²SCAN": -1.76, "PBEsol": -1.74, "RPBE": -1.49}, "agreement": "The methods agree on the sign. In r²SCAN, PBEsol and RPBE the interface binds the guest. They span 0.27 eV, or 15% of the largest."}, "cohesion": {"method": "The cell is parted between its two materials by 13 Å of vacuum, with a dipole correction, and relaxed. The change in the work of separation is the guest's energy on the faces less that in its lowest form at the interface (Rice and Wang's measure), so a positive one strengthens it and a negative one embrittles it. This is ideal brittle parting, with no plasticity, and it matters only as far as the guest gathers there. r²SCAN relaxed 8 forms on the faces, all but one from the potential. The two materials stay joined at the cell's second interface.", "lab_check": "This sort missed its lab check, of the sign of a guest's effect on adhesion. With the guest in the lowest form that counted on either face, r²SCAN (in some cases r²SCAN+rVV10) had the right sign in 12 of 13 cases where it lowers a measured adhesion, and in 6 of 11 where it raises one (3 of 11 before we found values on oxides' faces unsound, and stopped counting them). With the guest kept on the wire's face those were 9 of 13 and 9 of 11. Most of the measurements are loose, and a bare face can be far more reactive than a real one.", "with_the_guest_on_the_face_of_the_wire": {"form": "in place of Si, 1.2 Å beneath the outermost plane of the face of CoSi2", "r²SCAN": {"site_without_the_guest": {"neighbours": "4 Co at a mean 2.30 Å and 6 Si at a mean 2.62 Å", "Voronoi_volume_A3": 13.2}, "guest_off_that_site_A": 0.72, "guest_to_neighbours_A": {"Co": [2.08, 2.09, 2.11, 2.16], "Si": [2.19, 2.21, 2.26]}, "guest_Voronoi_volume_A3": 10.6, "largest_move_of_the_host_A": 0.63, "guest_Bader_charge_e": -0.5, "change_in_work_function_eV": -0.21, "segregation_energy_eV": -0.91}, "change_in_work_of_separation_eV_per_guest": {"r²SCAN": 0.85, "PBEsol": 0.98, "RPBE": 0.69}, "at_this_coverage": {"r²SCAN": {"J_m2": 0.16, "percent_of_the_clean_work": 4.1}}, "agreement": "The methods agree on the sign. In r²SCAN, PBEsol and RPBE it raises the work of separation of the interface. They span 0.29 eV, or 30% of the largest."}, "with_the_guest_on_the_face_of_the_other_material": {"form": "1.4 Å beyond the outermost plane of the face of TaN, with one Si site left empty on the other face", "r²SCAN": {"site_without_the_guest": {"neighbours": "3 Co at a mean 2.27 Å and 3 Si at a mean 2.59 Å"}, "guest_to_neighbours_A": {"Ta": [2.18, 2.18, 2.19]}, "largest_move_of_the_host_A": 0.07, "guest_Bader_charge_e": -1.22, "change_in_work_function_eV": -0.06, "segregation_energy_eV": -0.07}, "change_in_work_of_separation_eV_per_guest": {"r²SCAN": 1.69, "PBEsol": 2.22, "RPBE": 1.41}, "at_this_coverage": {"r²SCAN": {"J_m2": 0.32, "percent_of_the_clean_work": 8.1}}, "agreement": "The methods agree on the sign. In r²SCAN, PBEsol and RPBE it raises the work of this parting, which isn't the easiest. They span 0.81 eV, or 36% of the largest."}, "notes_on_the_results": {"doubts": ["The clean CoSi2 parts more easily within itself, so this isn't where the joint would break, and its own atoms may also gain by staying on the other face."]}}, "structure": {"about": "The lowest form at the interface, relaxed in r²SCAN, in Å, from the guest outwards. The interface is normal to z.", "cell": [[9.396, 3.255, 0.0], [-7.517, 6.51, 0.0], [-0.164, 0.915, 26.537]], "atoms": "B 0.00 0.00 0.00; Co 1.76 1.00 0.01; Co 0.01 -2.03 0.00; Co -1.77 1.00 0.02; Si 0.02 2.10 -0.99; Si -1.83 -1.04 -1.00; Ta -0.03 -0.04 2.35; Si 1.84 -1.07 -1.00; Si -1.84 1.10 -2.50; Si 0.02 -2.14 -2.50; Si 1.90 1.08 -2.50; Ta -0.92 2.64 2.50; Ta 2.74 -0.62 2.48; Ta 1.86 2.05 2.55; Ta -1.92 -2.16 2.50; Ta -2.79 0.55 2.55; Si -2.01 3.24 0.32; Ta 0.82 -2.74 2.54; Si 3.83 0.09 0.33; Si -1.80 -3.39 0.33; Si 1.97 3.34 0.39; Co -1.85 -1.06 -3.27; Si 1.92 -3.39 0.38; Si -3.90 0.01 0.38; Co 0.03 2.18 -3.26; Co 1.90 -1.07 -3.27; Si 0.03 0.02 -4.08; Co -0.06 4.25 -0.08; Co -3.66 -2.21 -0.08; Co 3.73 -2.09 -0.08; N 0.29 1.56 3.97; N 1.20 -1.14 3.97; N -1.59 -0.58 3.97; Si -3.74 2.16 -1.07; Si 0.00 -4.32 -1.06; Si 3.76 2.14 -1.06; Si -3.71 -2.15 -2.51; Si 0.01 4.34 -2.51; Si 3.78 -2.14 -2.51; N 3.11 1.01 3.96; N -2.53 2.14 3.97; N -0.70 -3.31 3.97; Ta -0.04 -0.06 5.39; Co -0.01 -4.30 -3.31; Co -3.69 2.21 -3.31; Co 3.79 2.15 -3.30; Ta 0.89 4.81 2.46; Si -1.87 -3.21 -4.10; Ta 4.69 1.58 2.46; Si -3.72 0.02 -4.09; Si 1.91 -3.22 -4.10; Si -1.81 3.29 -4.10; Ta -3.80 3.23 2.45; Si 1.90 3.27 -4.09; Si 3.79 0.00 -4.10; Co -5.64 1.07 -0.51; N 2.16 3.74 3.93; N -0.66 4.30 3.90; Si 5.65 -1.09 -1.04; N 4.04 -1.69 3.89; N -4.42 -0.05 3.93; Si -1.83 -1.03 -5.60; Si 0.05 2.21 -5.59; Si 1.94 -1.04 -5.60; Ta -0.98 2.66 5.40; Ta 2.78 -0.60 5.39; Ta 1.84 2.11 5.42; Ta -2.86 0.49 5.40; Ta 0.90 -2.77 5.40; Ta -1.93 -2.23 5.39; Ta 5.61 -1.13 2.25; Ta -5.67 1.04 2.38; Si -5.61 1.11 -2.72; Co 0.06 0.04 -6.38; Co 5.67 -1.06 -3.30; N 1.21 -1.14 6.85; N 0.27 1.57 6.86; N -1.60 -0.60 6.84; Si 0.05 -4.29 -5.63; Si -3.69 2.22 -5.63; N 5.90 0.49 3.90; Si 3.81 2.22 -5.62; N -5.36 2.66 3.92; Ta 0.90 4.83 5.38; Ta 4.65 1.57 5.38; Ta -3.80 3.20 5.38; Co -1.82 -3.19 -6.40; Co -3.71 0.05 -6.39; Co 1.94 -3.20 -6.39; Co -1.81 3.31 -6.40; Co 1.92 3.31 -6.39; Co 3.81 0.05 -6.39; Si -1.82 1.13 -7.15; Si 0.06 -2.12 -7.18; Si 1.94 1.14 -7.17; N 3.09 1.02 6.86; N -2.55 2.12 6.85; N -0.68 -3.32 6.84; Ta 5.59 -1.14 5.35; Ta -5.68 1.03 5.38; Si 5.69 -1.04 -5.62; N -0.68 4.28 6.83; N 2.15 3.73 6.86; N 4.03 -1.69 6.83; N -4.43 -0.06 6.84; Ta -0.04 -0.06 8.31; Si -3.70 -2.11 -7.18; Si 3.82 -2.11 -7.16; Si 0.11 0.06 -8.69; Ta -0.99 2.65 8.32; Ta 2.77 -0.61 8.31; Ta -2.86 0.48 8.29; Ta 0.89 -2.78 8.29; Ta -1.93 -2.24 8.28; Ta 1.83 2.11 8.36; N 5.90 0.48 6.83; N -5.36 2.65 6.84; Si -5.59 1.14 -7.16; Si -3.68 0.07 -8.69; Si -1.80 -3.17 -8.70; Si 1.95 -3.18 -8.69; Si -1.79 3.34 -8.69; Si 1.93 3.32 -8.68; Si 3.84 0.11 -8.69; Ta 0.89 4.81 8.30; Ta 4.65 1.57 8.30; Ta -3.81 3.19 8.31; Co -1.76 1.15 -9.47; Co 0.09 -2.09 -9.51; Co 1.97 1.17 -9.50; N -1.60 -0.62 9.71; N 1.22 -1.18 9.74; N 0.27 1.55 9.81; Ta 5.58 -1.15 8.28; Ta -5.69 1.02 8.31; N -0.69 -3.34 9.71; N -2.55 2.12 9.76; N 3.08 1.02 9.80; Co -3.67 -2.08 -9.51; Co 3.85 -2.05 -9.48; Si -1.78 -0.99 -10.28; Si 1.96 -0.99 -10.27; Si 0.10 2.27 -10.27; N -0.71 4.27 9.73; Si 7.58 -2.11 -7.19; N 4.01 -1.70 9.75; N -4.43 -0.05 9.74; N 2.13 3.73 9.80; Si -3.68 2.25 -10.07; Co -5.59 1.15 -9.47; Si 0.08 -4.26 -10.29; Ta -0.04 -0.11 11.22; N 5.89 0.49 9.70; N -5.37 2.63 9.75; Ta -2.79 0.48 11.16; Ta 0.85 -2.86 11.16; Ta 2.72 -0.62 11.24; Ta -1.93 -2.24 11.21; Ta -0.97 2.69 11.25; Si -5.55 -1.00 -10.27; Ta 1.83 2.10 11.46; Si 5.72 -0.99 -10.28; Si -1.74 1.19 -11.73; Si 0.15 -2.07 -11.77; Si 1.99 1.20 -11.77; Ta 0.85 4.83 11.20; Ta 4.68 1.58 11.21; Ta -3.81 3.19 11.30; Co 7.60 -2.08 -9.51; Si -3.67 -2.02 -11.77; Ta 5.54 -1.09 11.15; Si 3.86 -2.03 -11.74; Ta -5.66 0.98 11.24; Co 1.90 -0.97 -12.70; Co -1.76 -0.98 -12.76; Co 0.16 2.35 -12.70; Co -3.65 2.28 -12.27; Si -5.55 1.17 -11.74; Si 0.07 0.24 -13.17; Si -1.78 -3.14 -12.87; Co 0.09 -4.24 -12.78; Si 3.77 0.02 -13.17; Si -3.69 0.27 -13.20; Si -1.89 3.25 -13.20; Si 2.14 -3.19 -13.20; Si 2.12 3.33 -13.17; Co -5.49 -1.06 -12.71; Co 5.74 -0.97 -12.78; Si 7.60 -2.09 -11.77"}, "run_times": ["relaxations with the learned potential PET-MAD, which propose the guest's sites, 3 runs (96 to 189 atoms): 112 to 830 s each on 16 vCPUs (AMD EPYC).", "r²SCAN relaxation, 17 runs (96 to 189 atoms): 70 to 2,459 s each on 8 vCPUs (AMD EPYC, Intel Xeon).", "r²SCAN single point, with a search for lower electronic states, in the DFT code, 2 runs (96 atoms): 477 to 2,206 s each on 8 vCPUs (AMD EPYC, Intel Xeon).", "PBEsol stresses of the perfect crystal, for its lattice, in the DFT code (3 atoms): 6 s on 16 vCPUs (AMD EPYC).", "PBEsol single point, with a search for lower electronic states, in the DFT code, 2 runs (96 atoms): 217 to 275 s each on 8 vCPUs (AMD EPYC).", "RPBE stresses of the perfect crystal, for its lattice, in the DFT code (3 atoms): 6 s on 16 vCPUs (AMD EPYC).", "RPBE single point, with a search for lower electronic states, in the DFT code, 2 runs (96 atoms): 196 to 225 s each on 8 vCPUs (AMD EPYC).", "r²SCAN single point, with a search for lower electronic states, in the DFT code, 2 runs (189 atoms): 69 to 684 s each on one H200.", "r²SCAN single point, with a search for lower electronic states, in the DFT code, 7 runs (189 atoms): 1,237 to 4,126 s each on 16 vCPUs (AMD EPYC, Intel Xeon).", "PBEsol single point, with a search for lower electronic states, in the DFT code (189 atoms): 1,378 s on 16 vCPUs (Intel Xeon).", "PBEsol single point, with a search for lower electronic states, in the DFT code, 2 runs (189 atoms): 41 to 43 s each on one H200.", "RPBE single point, with a search for lower electronic states, in the DFT code (189 atoms): 721 s on 16 vCPUs (AMD EPYC).", "RPBE single point, with a search for lower electronic states, in the DFT code, 2 runs (189 atoms): 30 to 46 s each on one H200.", "r²SCAN relaxation (189 atoms): 21 s on one H200.", "r²SCAN relaxation, 11 runs (189 atoms): 353 to 1,258 s each on 16 vCPUs (AMD EPYC, Intel Xeon).", "r²SCAN relaxation, 2 runs (189 atoms): 18 to 27 s each on one H100.", "r²SCAN single point, with a search for lower electronic states, in the DFT code, 3 runs (189 atoms): 192 to 498 s each on one H100.", "r²SCAN single point, with a search for lower electronic states, in the DFT code, in which at least one calculation stopped for want of memory, 2 runs (189 atoms): 6,707 to 10,587 s each on 16 vCPUs (AMD EPYC, Intel Xeon).", "PBEsol single point, with a search for lower electronic states, in the DFT code, 3 runs (189 atoms): 47 to 50 s each on one H100.", "RPBE single point, with a search for lower electronic states, in the DFT code, 3 runs (189 atoms): 48 to 64 s each on one H100."]}